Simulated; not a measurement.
{"formula": "Zn2Ga6Al", "space_group": "R3", "property": "orbital make-up of the electronic states", "method": {"name": "r²SCAN, with Löwdin's projections of the states", "program": "our DFT code", "known_error": "In our tests on 61 crystals, our DFT code and VASP agreed within 0.05 eV on a centre and 1 point on a share nine times in ten, but another choice of orbitals often changes a share by 10 to 60% of itself, and typically moves a centre by 0.1 eV, or by 0.3 for an early metal's d and 0.7 for a metal's p."}, "notes": ["Our DFT code projects the states on free atoms' orbitals, made orthogonal by Löwdin's method, and our own script averages over energy, so counts and shares are approximate.", "A shell's centre is the mean energy of the middle 80% of its filled states, over all its element's atoms, and its marks are the means around their 10% and 90% points. Its count includes its share of the bonds, so a formally empty shell has one too.", "In our tests against measurement (in arXiv:1505.05245 and arXiv:2007.11150), r²SCAN put the d states of Zn and Cd 1.6 to 3.2 eV too high.", "Energies are from the Fermi level, and states are counted down to −17 eV. A shell may have gaps between its marks, so its centre is a mean and needn't be a level. Weight in a distant band can pull a mark far out, and the centre too.", "Densities of states are of both spins, and are converged to about 5%, except beside narrow peaks and in dips. Those at the Fermi level are averaged over about 0.1 eV, so beside a steep edge they take in its tail.", "The rest of the states lies in shells that aren't named, such as most elements' outer s, or in no orbital, as between the atoms. Most metals' empty p shells aren't projected on, so their neighbours' counts and shares take in part of that weight."], "caution": "The crystal's structure or ground state is in some doubt; see the notes after the results.", "values": {"filled_shells": {"Zn 3d": {"electrons_per_atom": 9.9, "centre_eV": -7.81, "lower_mark_eV": -8.2, "upper_mark_eV": -7.3}, "Ga 4s": {"electrons_per_atom": 1.2, "centre_eV": -5.85, "lower_mark_eV": -9.8, "upper_mark_eV": -1.6}, "Ga 4p": {"electrons_per_atom": 2.1, "centre_eV": -3.74, "lower_mark_eV": -8.7, "upper_mark_eV": -0.6}, "Al 3p": {"electrons_per_atom": 2.1, "centre_eV": -3.95, "lower_mark_eV": -8.9, "upper_mark_eV": -0.7}}, "states_at_the_fermi_level_per_eV_per_atom": 0.35, "mean_states_per_eV_per_atom_in_ranges_from_the_fermi_level": {"−1.5 to 0 eV": 0.37, "−0.3 to 0 eV": 0.35, "0 to 0.3 eV": 0.35, "0 to 1.5 eV": 0.35}, "shares_at_the_fermi_level_percent": {"Ga 4p": 64, "Ga 4s": 15, "Al 3p": 8, "Zn 3d": 1, "the rest": 11}, "states_at_the_fermi_level_per_eV_per_atom_of_its_element": {"Zn 3d": 0.014, "Ga 4s": 0.079, "Ga 4p": 0.33, "Al 3p": 0.26}}, "structure": {"cell": {"a": 6.072, "c": 15.07}, "sites": [["Zn", "3a", 0, 0, 0], ["Zn", "3a", 0, 0, 0.1671], ["Ga", "9b", 0.064, 0.4225, 0.2396], ["Ga", "9b", 0.0852, 0.6771, 0.4254], ["Al", "3a", 0, 0, 0.3356]], "relaxed_in": "r²SCAN", "starting_structure": "a calculated one from the Alexandria database"}, "ground_state": {"method": "r²SCAN", "program": "our DFT code", "energy_above_hull_meV_per_atom": 109, "magnetic_order": "none"}, "notes_on_the_results": {"notes": ["Within 1.5 eV of the Fermi level the density of states, per eV and atom and averaged over about 0.1 eV, is highest (0.43) at −1.25 eV. Within 1.5 eV of the Fermi level it is lowest (0.31) at +0.40 eV.", "The remaining notes are on the crystal's structure and ground state.", "The crystal's relaxation moved far from the starting structure."]}, "run_times": {"this_property": ["Our DFT code, r²SCAN single point with density of states (9 atoms, 7×7×7 k-mesh, 13×13×13 k-mesh for the density of states): 44 s on 16 vCPUs (AMD EPYC)."]}}